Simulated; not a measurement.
{"formula": "Y3ScIn4", "space_group": "P4/mmm", "property": "barrier to an atom's migration", "of": {"atom": "In", "mechanism": "interstitial", "path": "the easiest that leads in all three directions"}, "method": {"name": "r²SCAN in a supercell, on paths from nudged elastic bands in the learned potential PET-MAD", "program": "The DFT code, with UPET 0.3.1 and ASE 3.30 for the paths", "known_error": ""}, "notes": ["The barrier is the least energy, above the lowest form of one isolated interstitial, at which the hops that were found join into one network in three directions. The energy to make the interstitial, its binding to other defects, and zero-point motion are left out.", "The supercell has 72 atoms and repeats every 11.0 Å, with the crystal's lattice held. The interstitial is neutral, since the crystal is a metal.", "The potential's own figures and the hops' lengths come from structures that the learned potential PET-MAD relaxed and DFT didn't. The potential was trained on r²SCAN.", "The limiting hop is that of DFT's path, and needn't be the one that sets the potential's own barrier.", "Within one search, any second potential only recalculates the energies, with no atom moved, and its figures aren't given here.", "An element's sites are numbered in the order in which the structure lists them.", "The search follows a limited number of forms and hops, and can miss a lower path.", "Fixed settings of the search for hops, unless a run says otherwise: BFGS relaxes the defect's forms to 0.015 eV/Å or for 150 steps, whichever comes first. Each hop is first relaxed halfway along, in up to 5 of the roomiest ways past the atoms in between. Only hops that may bear on a barrier, and a few more, get a band, by one of those ways. Another way gets one only if its middle lies below that band's top, so a lower way can be missed. A band starts with 5 to 9 images between its ends, and has springs of 1 eV/Å² and the improved tangent. FIRE moves it to 0.3 eV/Å or for 25 steps, and then, with its top image climbing and looser limits for the others, to 0.04 eV/Å or for 80 steps. A band that passes a resting place is split there. A top image that hasn't settled is then moved on its own, by BFGS. A hop is given up if its ends relax to other places, if over 0.12 eV/Å is left on its top image, or if an atom jumps over 2.2 Å between images. In a larger cell BFGS relaxes each form and saddle to 0.01 eV/Å or for 110 steps, with a saddle kept from moving along its unstable mode, or along its band if none is found. It counts as lost there if its fastest atom's distance to one of its 4 nearest neighbours changes by over 0.3 Å. Any band still running 120 minutes into the search is stopped, and so is any relaxation at 180 minutes.", "Fixed settings of the denser bands in PET-MAD: up to 12 hops that still have no saddle, and may decide the easiest path or the barrier that was asked for, get such bands from two starts, and keep the lower. Those have 7 to 35 images between their ends, whatever number the run has set, and springs of 5 eV/Å². FIRE moves them whole for up to 250 steps, and only then do their top images climb, by BFGS. They are given up 220 minutes into the search, and in this potential the search's other two limits on time are 180 minutes longer than usual.", "Fixed settings of DFT's correction of a hop: it takes up to 10 quasi-Newton steps, which start from the potential's force constants and move no atom over 0.2 Å. They end once the next is predicted to change the energy by under 0.02 eV, or 0.06 after the last that is allowed, and that change is added. A saddle whose first forces reach 0.15 eV/Å (rms) is also tested by a step off it, if any step is left.", "The remaining notes are on the crystal's structure and ground state.", "Another structure of this formula, one from Alexandria in space group P4/mmm too, with much the same sites, lies 6 meV per atom below the crystal."], "caution": "Some of these results are doubtful; see the notes after them.", "structure": {"cell": {"a": 3.666, "c": 15.133}, "sites": [["Y", "1a", 0, 0, 0], ["Y", "2g", 0, 0, 0.2595], ["Sc", "1b", 0, 0, 0.5], ["In", "2h", 0.5, 0.5, 0.1302], ["In", "2h", 0.5, 0.5, 0.3895]], "relaxed_in": "r²SCAN", "starting_structure": "a calculated one from the Alexandria database"}, "values": {"barrier_in_all_three_directions_eV": 1.05, "hops_calculated_in_DFT": [{"between": "form C and form C", "atoms_move_by_Å": [1.97, 1.42, 1.42], "saddle_above_the_lowest_form_eV": 0.73}, {"between": "form A and form B", "atoms_move_by_Å": [2.22, 1.35, 1.3], "saddle_above_the_lowest_form_eV": 0.82}, {"between": "form B and form C", "atoms_move_by_Å": [2.24, 1.35, 1.16], "saddle_above_the_lowest_form_eV": 1.01}, {"between": "form B and form B", "atoms_move_by_Å": [1.94, 1.23, 1.23], "saddle_above_the_lowest_form_eV": 1.05}], "energy_above_the_lowest_form_eV": {"form A": 0.0, "form B": 0.06, "form C": 0.11}, "neighbours_of_the_atom_that_moves_farthest": {"at_the_limiting_saddle": "2 In at 2.76 Å and 3 Y at 2.80 to 2.97 Å", "nearest_other_atom_there": "In at 3.25 Å"}, "by_the_learned_potential_alone": {"barrier_in_all_three_directions_without_size_correction_eV": 1.08, "energies_along_the_limiting_hop_without_size_correction_eV": [0.18, 0.33, 0.75, 0.97, 0.71, 0.33, 0.18], "limiting_hop_bows_by_Å": 0.3}}, "ground_state": {"method": "r²SCAN", "program": "dft", "energy_above_hull_meV_per_atom": 27, "magnetic_order": "none"}, "notes_on_the_results": {"notes": ["In PET-MAD the perfect supercell is slightly unstable: relaxed from small random shifts, its atoms end up to 0.25 Å from their sites, and its energy falls by 2.2 meV per atom, or 0.15 eV in all. The hops are those of the distorted supercell, with one of each kind standing for the rest.", "As the potential relaxes it in this supercell, without DFT, the interstitial can rest in several forms. Form A is a pair of In atoms 2.64 Å apart, in place of one on a site of In1. Form B, which is 0.18 eV higher, is a pair of In atoms 2.58 Å apart, in place of one on a site of In1. Form C, which is 0.23 eV higher, is a pair of In atoms 2.55 Å apart, in place of one on a site of In2. Form D, which is 0.68 eV higher, is a pair of In atoms 2.50 Å apart, in place of one on a site of In2.", "The path passes a resting place that DFT didn't calculate, and that the potential, on a structure that it alone relaxed, puts within 0.03 eV of the lowest form. If DFT had it lower than that form, the barrier would be higher by the difference.", "The barrier isn't corrected for the strain between the defect and its periodic copies, which is often worth 0.1 eV. The potential's correction, from a cell of 288 atoms (21.7 Å), wasn't applied, since not every form and saddle could be followed into that cell. With the larger cell's energies, the potential's own barrier would go from 1.08 to 0.82 eV. No elastic band was run there, and its forms and saddles were only relaxed again, so one of them may have turned into another.", "On the potential's interstitial and saddle, r²SCAN found forces of 0.08 eV/Å (rms). Relaxing them in r²SCAN moved atoms by up to 0.19 Å. That took 2 steps for the interstitial and 1 step for the saddle.", "Of 40 candidate hops, the potential has a finished band for 20. The search dropped 6 of the 40 beforehand, for lying over about 5 eV halfway or for sliding to another resting place. With no correction for the cell's size, it has the limiting hop's top at 0.97 eV. The lowest hops that this calculation left to the potential are one from form B to form B, in which the interstitial only turns in place, 2 atoms moving by 1.29 and 1.20 Å, with its top at 0.37 eV; one from form A to form B, in which the interstitial only turns in place, 2 atoms moving by 1.35 and 1.29 Å, at 0.37 eV; one from form C to form C, in which the interstitial only turns in place, 2 atoms moving by 1.31 and 1.22 Å, at 0.62 eV. Those with no finished band include one from form C to form C, in which 3 atoms move, by 2.70, 1.42 and 1.42 Å, whose roughly relaxed middle lies at 0.76 eV.", "The easiest path, which crosses the crystal in the ab plane, takes 0.73 eV, by a calculation that rests partly on structures which only the potential PET-OMat relaxed.", "The remaining notes are on the crystal's structure and ground state.", "Started from a learned potential's guess instead, DFT relaxes the crystal into another form, with space group P4/mmm and 25.28 Å³ per atom, which is 8 meV per atom lower."]}, "run_times": {"this_property": ["The learned potential PET-MAD, relaxations and nudged elastic bands for an interstitial's hops, then single points of the smaller cell in PET-OMat (73 atoms, at least 20 paths, minima and saddles relaxed again with 289 atoms): 43 min on 16 vCPUs (AMD EPYC).", "The learned potential PET-MAD, finite-difference Hessian to precondition DFT's steps, 7 runs (73 atoms): 75 to 78 s each on 4 vCPUs (AMD EPYC), summing to 8.9 min.", "r²SCAN single point, 15 runs (73 atoms, 36 k-points): 70 s to 2.8 min each on 16 vCPUs (AMD EPYC), summing to 27 min.", "Together these used 19 vCPU-hours."]}}